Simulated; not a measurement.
{"film": "amorphous InGaZnO₄", "defect": "an oxygen vacancy", "method": "Plane-wave PAW DFT in VASP 6.6.1, with the potentials In_d, Ga_d_GW, Zn, O and H, at 450 eV, in a periodic amorphous cell of about 72 metal atoms, made self-consistent at the one k-point (¼, ¼, ¼). Each run begins with a rough one in PBEsol, which in a charged cell gives a BRMIX warning, as it starts from neutral atoms. Every run is a single point at a structure that r²SCAN relaxed in our DFT code, in a cell that a learned potential had quenched. A defect's structure is a minimum from a search about one site. It needn't be the lowest there, nor its charge the stable one. The cell has one defect for about 100 O, and a uniform background cancels any charge. Its O are matched to the perfect film's by the least movement, which also names any vacant site, and a distance from the defect is from the nearest of that site and its H. The O K edge is the absorption of X-rays by one O's 1s electron, in the dipole approximation, as the mean of three polarisations. The cell is made self-consistent, without spin, with a whole 1s electron or half of one taken from that O and from the cell, in the meta-GGA r²SCAN or LAK. With that density held, the empty levels are found at four special k-points. A line's energy is its level, plus the cost in total energy of the whole hole in the same functional, plus one constant for each method, which puts crystalline ZnO's highest peak at 537.6 eV, the median of seven published spectra, which span 1.1 eV. Lines are Gaussians, 1 eV wide at half height, and there are no vibrations or excitations of a second electron. Everything is for 528 to 548 eV. The edge is where the cross-section first reaches 0.25 Mb, the mean energy is weighted by it, and a peak is a maximum that stands out by 3% of the highest. An initial-state shift is the depth of r²SCAN's 1s level with no hole, less the mean in the perfect cell. For that, the levels of the half of the atoms that lie furthest from the defect are aligned with the perfect cell's. The O is the hydroxyl's, or at a vacancy the one within 4 Å whose level the vacancy changes most, up or down. It's compared with the O at the same site of the perfect film. A film's spectrum would be the mean over all its O. In, Ga and Zn count as bonded to O within 2.65, 2.35 and 2.5 Å, and to H within 2.45, 2.2 and 2.25, and H to O within 1.3.", "film's_making": "The film is modelled by 8 cubic, periodic and stoichiometric cells of 168 atoms, with no surface and no hydrogen of their own. A learned potential cooled each from a melt, at 10 K/ps from 1,900 to 700 K, at no pressure. r²SCAN relaxed the cells to zero pressure, though a cube keeps a shear stress of about 1 GPa, and aged them: it put a vacancy (neutral, and +2) or a proton at each O, or a hydride beside each metal atom, relaxed, undid that and relaxed again, and kept any form that was over 0.04 eV lower with no O–O or metal–metal bond. A wider search can still find lower ones. A sputtered or ALD film isn't made so, and its structure may differ.", "known_errors": "At three sites in r²SCAN with a whole hole, a 3×3×3 mesh in place of the four k-points changed the cross-section by 1% on average, and moved the edge and peaks by at most 0.1 eV, though a faint peak can come or go. No larger cell was tried, and no second code has repeated a spectrum.", "lab_check": "Six measured peaks of crystalline β-Ga₂O₃, In₂O₃ and Mg(OH)₂ were compared with our nearest ones. On the scale that we had fixed beforehand, from the highest peaks of ZnO and MgO, r²SCAN's with a whole hole were 1.0 eV off on average, or 30% of the peaks' spacing, which misses our bar of 15%. That matched different peaks of MgO, so after seeing the spectra we set the scale here on ZnO alone. On it the miss is 0.5 eV (15%) with a whole hole in either functional, which is no fresh test. Half a hole does as well on the oxides, but gives no separate first peak in the hydroxide. The heights weren't checked, and we found no measured spectrum of a film like these or of a defect.", "series": "O K edges: oxygen vacancies in amorphous InGaZnO₄", "cell": {"name": "cell 3, site 151", "atoms_with_no_defect": "In24 Ga24 Zn24 O96", "side_Å": 12.92, "film's_density_g/cm³": 5.84}, "charge": "0", "metals_about_the_vacant_site_in_the_perfect_film": "In3Zn", "atoms_within_4_Å_of_the_defect_or_described_below,_by_their_numbers_in_this_cell,_xyz_in_Å": "the vacant site: 0.00 0.00 0.00; In 9: -0.87 0.74 -1.20; Zn 48: -1.19 -0.20 1.17; In 8: 1.74 0.32 1.43; O 162: 0.00 -0.81 -2.47; In 1: 1.26 -1.97 -1.23; O 86: 0.10 -0.53 2.64; O 136: 1.93 -1.70 0.84; O 116: 2.61 1.06 -0.37; O 148: 0.48 2.09 -2.10; O 80: -2.24 -1.87 0.95; O 96: -1.78 1.75 1.91; O 112: 1.25 2.40 1.85; O 101: -0.30 -3.38 -1.02; Ga 27: 2.12 2.49 -1.39; O 124: -2.08 2.72 -1.00; Ga 45: -1.37 -3.44 0.52; Ga 38: -0.43 3.05 2.12; O 131: -2.88 0.68 -2.33; In 20: 1.01 -2.51 2.87", "O": "atom 131", "is": "the most changed O within 4 Å", "neighbours_(and_how_many_O_each_metal_has)": "Ga at 1.86 Å (5 O), Ga at 1.88 Å (4 O), In at 2.31 Å (4 O), In at 2.42 Å (6 O)", "from_the_defect_Å": 3.77, "in_the_perfect_film": "Ga at 1.87 Å (5 O), Ga at 1.91 Å (4 O), In at 2.19 Å (5 O), In at 2.38 Å (6 O)", "moved_from_there_Å": 0.13, "initial-state_shift_in_r²SCAN_eV": 0.28, "of_which_the_change_from_the_perfect_film_eV": -0.32, "absorption_in_the_perfect_film": {"cross-section_in_Mb_at_every_0.5_eV_from_528_eV": {"r²SCAN, whole hole": "0.00 0.00 0.00 0.00 0.00 0.00 0.00 0.03 0.08 0.23 0.51 0.82 1.08 1.18 1.04 0.90 0.92 0.83 0.73 0.67 0.59 0.55 0.59 0.62 0.58 0.59 0.63 0.60 0.52 0.44 0.39 0.39 0.40 0.39 0.39 0.39 0.39 0.37 0.36 0.39 0.40", "r²SCAN, half a hole": "0.00 0.00 0.00 0.00 0.00 0.00 0.02 0.05 0.12 0.25 0.44 0.71 0.95 1.10 1.14 1.09 1.03 0.94 0.87 0.81 0.75 0.71 0.72 0.70 0.72 0.80 0.82 0.76 0.65 0.53 0.49 0.51 0.50 0.48 0.48 0.47 0.45 0.43 0.44 0.44 0.44", "LAK, whole hole": "0.00 0.00 0.00 0.00 0.00 0.00 0.01 0.03 0.10 0.27 0.57 0.87 1.07 1.11 0.94 0.84 0.89 0.80 0.69 0.64 0.57 0.52 0.55 0.58 0.56 0.57 0.62 0.59 0.51 0.43 0.38 0.39 0.40 0.38 0.38 0.38 0.37 0.36 0.36 0.39 0.39"}, "peaks_in_eV_(and_Mb)": {"r²SCAN, whole hole": "534.4 (1.18), 539.4 (0.62), 541.1 (0.63)", "r²SCAN, half a hole": "534.9 (1.15), 540.8 (0.82)", "LAK, whole hole": "534.3 (1.12), 536.0 (0.89), 541.1 (0.62)"}, "edge_eV": {"r²SCAN, whole hole": 532.55, "r²SCAN, half a hole": 532.49, "LAK, whole hole": 532.46}, "mean_energy_eV": {"r²SCAN, whole hole": 538.87, "r²SCAN, half a hole": 539.16, "LAK, whole hole": 538.84}}, "absorption_with_the_defect": {"cross-section_in_Mb_at_every_0.5_eV_from_528_eV": {"r²SCAN, whole hole": "0.00 0.00 0.00 0.00 0.00 0.00 0.02 0.05 0.12 0.26 0.49 0.76 1.04 1.25 1.12 1.01 0.93 0.76 0.66 0.59 0.53 0.56 0.62 0.69 0.68 0.63 0.59 0.52 0.44 0.41 0.40 0.38 0.36 0.35 0.35 0.34 0.34 0.35 0.37 0.40 0.42", "r²SCAN, half a hole": "0.00 0.00 0.00 0.00 0.00 0.02 0.04 0.09 0.17 0.29 0.43 0.56 0.87 1.25 1.30 1.19 1.02 0.88 0.84 0.75 0.68 0.68 0.74 0.80 0.82 0.81 0.77 0.66 0.57 0.53 0.51 0.47 0.46 0.44 0.41 0.40 0.40 0.40 0.42 0.45 0.47", "LAK, whole hole": "0.00 0.00 0.00 0.00 0.00 0.00 0.02 0.06 0.13 0.28 0.52 0.79 1.04 1.18 1.02 0.94 0.89 0.73 0.63 0.56 0.51 0.53 0.59 0.67 0.67 0.62 0.58 0.51 0.43 0.40 0.39 0.37 0.35 0.34 0.34 0.33 0.33 0.35 0.37 0.39 0.41"}, "peaks_in_eV_(and_Mb)": {"r²SCAN, whole hole": "534.5 (1.25), 539.7 (0.70)", "r²SCAN, half a hole": "534.8 (1.31), 540.0 (0.82)", "LAK, whole hole": "534.4 (1.18), 539.7 (0.68)"}, "edge_eV": {"r²SCAN, whole hole": 532.48, "r²SCAN, half a hole": 532.36, "LAK, whole hole": 532.41}, "mean_energy_eV": {"r²SCAN, whole hole": 538.74, "r²SCAN, half a hole": 539.01, "LAK, whole hole": 538.73}}, "change_from_the_perfect_film_eV": {"edge": {"r²SCAN, whole hole": -0.06, "r²SCAN, half a hole": -0.13, "LAK, whole hole": -0.05}, "mean energy": {"r²SCAN, whole hole": -0.13, "r²SCAN, half a hole": -0.15, "LAK, whole hole": -0.11}}, "run_times": ["r²SCAN ground state, with core levels and field gradients, in VASP, 2 runs (167 to 168 atoms): 440 to 627 s each on 16 vCPUs (AMD EPYC).", "r²SCAN single point with a core hole, and its absorption at that density, in VASP, 2 runs (167 to 168 atoms): 2,086 to 2,695 s each on 16 vCPUs (AMD EPYC, Intel Xeon).", "r²SCAN single point with half a core hole, and its absorption at that density, in VASP, 2 runs (167 to 168 atoms): 2,332 to 4,887 s each on 16 vCPUs (AMD EPYC).", "LAK single point with a core hole, and its absorption at that density, in VASP, 2 runs (167 to 168 atoms): 2,087 to 2,447 s each on 16 vCPUs (AMD EPYC, Intel Xeon).", "LAK ground state, with core levels and field gradients, in VASP, 2 runs (167 to 168 atoms): 636 to 810 s each on 16 vCPUs (Intel Xeon)."]}